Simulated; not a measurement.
{"series": "on α-cristobalite SiO₂(101) with 4.9 single silanols per nm²: first SnL₄ binds at O–H and loses L as HL; and in this step NH₃ replaces the grafted group's L with NH₂, releasing HL", "what_changes": "the ligand L", "about": "These values are gathered from the members' own records, and the series may have further members that aren't given here. A pair of members is compared in the methods that have both. The methods disagree on it if two put it in opposite orders, each by more than any stated margin, and it's otherwise too close to tell if one is within that margin. Signs are counted likewise. A percentage is null where the mean size is within the margin. Agreement between methods doesn't show that they're right.", "quantities": [{"quantity": "the barrier from the lowest earlier minimum on the surface to the saddle, in eV", "methods_and_checks": ["Plane-wave PAW DFT on slabs in VASP 6.6.1, with no zero-point terms. A learned potential proposed the structures, r²SCAN+rVV10 converged them, and any other method is a single point on those. This sort of step missed our check against measurements. Against 4 measured apparent activation energies, of silanes with silica's OH and of water with Al–CH₃, with zero-point terms added, r²SCAN+rVV10 was off by 0.27 eV on average (31% of their mean size), and too low in 2. On the same structures the error was 0.26 eV (30%) in HSE06-D3(BJ), 0.28 eV (33%) in rev-vdW-DF2, 0.48 eV (56%) in RPBE. Of 5 differences over 0.3 eV between those cases, r²SCAN+rVV10 had the right sign in 3, and was off by 0.45 eV (55%) on average. One reference was measured in supercritical CO₂, and one is our slope through two measured rates. No barrier of a metal precursor, or on a nitride, was checked. As a rough test of energies, one molecule's ligand exchanges in r²SCAN+rVV10 released this share of a whole cycle's measured heat, which includes the film's condensation: 72% for Al₂O₃. These checks, and any counts of repeated searches, are from calculations in our DFT code, another code. On our DFT code's structures for 81 cases, VASP's barriers and energies differed from that code's by a mean 0.016 eV in r²SCAN+rVV10 (1.4% of their mean size), by 0.009 eV or less in HSE06-D3(BJ) and RPBE (under 1%), and by 0.031 eV in rev-vdW-DF2 (3%). In the 38 quickest of 64 cases that were repeated whole, r²SCAN+rVV10's values differed by a median 0.013 eV (1%). But three of those searches ended with another path or site, and had values up to fourfold, or 1.5 eV, apart. RPBE has no dispersion term, so can put a state that dispersion binds, as it does a large adsorbed molecule, far too high. The methods' agreement is therefore also counted without it. A value “on a cluster” is a hybrid's on the slab, corrected to the named method on a cluster that is cut from it, and so isn't independent of that hybrid's."], "members": [{"member": "Br", "r²SCAN+rVV10": 1.52, "CCSD(T) on a cluster": 1.6, "HSE06-D3(BJ)": 1.5, "rev-vdW-DF2": 1.39, "RPBE": 1.36, "ωB97M-V on a cluster": 1.64}, {"member": "Cl", "note": "Its own record lists a doubt.", "r²SCAN+rVV10": 1.4, "CCSD(T) on a cluster": 1.48, "HSE06-D3(BJ)": 1.4, "rev-vdW-DF2": 1.29, "RPBE": 1.34, "ωB97M-V on a cluster": 1.5}, {"member": "Me", "note": "Its own record lists a doubt.", "r²SCAN+rVV10": 1.54, "CCSD(T) on a cluster": 1.88, "HSE06-D3(BJ)": 1.78, "rev-vdW-DF2": 1.59, "RPBE": 1.9, "ωB97M-V on a cluster": 1.78}, {"member": "OMe", "r²SCAN+rVV10": 0.7, "CCSD(T) on a cluster": 0.76, "HSE06-D3(BJ)": 0.6, "rev-vdW-DF2": 0.59, "RPBE": 0.47, "ωB97M-V on a cluster": 0.79}], "agreement": {"margin": 0.03, "all methods but CCSD(T) on a cluster and RPBE and ωB97M-V on a cluster": {"on_each_member's_sign": {"agree": 4, "disagree": 0}, "on_each_pair's_order": {"agree": 5, "disagree": 0, "too_close_to_tell": 1}}, "all methods": {"on_each_member's_sign": {"agree": 4, "disagree": 0}, "on_each_pair's_order": {"agree": 4, "disagree": 0, "too_close_to_tell": 2}}, "HSE06-D3(BJ) against r²SCAN+rVV10": {"on_each_member's_sign": {"agree": 4, "disagree": 0}, "on_each_pair's_order": {"agree": 5, "disagree": 0, "too_close_to_tell": 1}, "mean_difference": 0.03, "mean_absolute_difference_as_percent_of_the_mean_size": 7.0, "mean_absolute_difference_in_changes_between_members_as_percent_of_their_mean_size": 39.4}, "rev-vdW-DF2 against r²SCAN+rVV10": {"on_each_member's_sign": {"agree": 4, "disagree": 0}, "on_each_pair's_order": {"agree": 5, "disagree": 0, "too_close_to_tell": 1}, "mean_difference": -0.075, "mean_absolute_difference_as_percent_of_the_mean_size": 7.8, "mean_absolute_difference_in_changes_between_members_as_percent_of_their_mean_size": 20.5}, "CCSD(T) on a cluster against r²SCAN+rVV10": {"on_each_member's_sign": {"agree": 4, "disagree": 0}, "on_each_pair's_order": {"agree": 5, "disagree": 0, "too_close_to_tell": 1}, "mean_difference": 0.14, "mean_absolute_difference_as_percent_of_the_mean_size": 10.9, "mean_absolute_difference_in_changes_between_members_as_percent_of_their_mean_size": 31.8}, "RPBE against r²SCAN+rVV10": {"on_each_member's_sign": {"agree": 4, "disagree": 0}, "on_each_pair's_order": {"agree": 4, "disagree": 0, "too_close_to_tell": 2}, "mean_difference": -0.0225, "mean_absolute_difference_as_percent_of_the_mean_size": 15.7, "mean_absolute_difference_in_changes_between_members_as_percent_of_their_mean_size": 70.8}, "ωB97M-V on a cluster against r²SCAN+rVV10": {"on_each_member's_sign": {"agree": 4, "disagree": 0}, "on_each_pair's_order": {"agree": 5, "disagree": 0, "too_close_to_tell": 1}, "mean_difference": 0.138, "mean_absolute_difference_as_percent_of_the_mean_size": 10.7, "mean_absolute_difference_in_changes_between_members_as_percent_of_their_mean_size": 17.8}}}, {"quantity": "the largest rise on the whole way from the reactants to the products, any desorption included, in eV", "methods_and_checks": ["Plane-wave PAW DFT on slabs in VASP 6.6.1, with no zero-point terms. A learned potential proposed the structures, r²SCAN+rVV10 converged them, and any other method is a single point on those. This sort of step missed our check against measurements. Against 4 measured apparent activation energies, of silanes with silica's OH and of water with Al–CH₃, with zero-point terms added, r²SCAN+rVV10 was off by 0.27 eV on average (31% of their mean size), and too low in 2. On the same structures the error was 0.26 eV (30%) in HSE06-D3(BJ), 0.28 eV (33%) in rev-vdW-DF2, 0.48 eV (56%) in RPBE. Of 5 differences over 0.3 eV between those cases, r²SCAN+rVV10 had the right sign in 3, and was off by 0.45 eV (55%) on average. One reference was measured in supercritical CO₂, and one is our slope through two measured rates. No barrier of a metal precursor, or on a nitride, was checked. As a rough test of energies, one molecule's ligand exchanges in r²SCAN+rVV10 released this share of a whole cycle's measured heat, which includes the film's condensation: 72% for Al₂O₃. These checks, and any counts of repeated searches, are from calculations in our DFT code, another code. On our DFT code's structures for 81 cases, VASP's barriers and energies differed from that code's by a mean 0.016 eV in r²SCAN+rVV10 (1.4% of their mean size), by 0.009 eV or less in HSE06-D3(BJ) and RPBE (under 1%), and by 0.031 eV in rev-vdW-DF2 (3%). In the 38 quickest of 64 cases that were repeated whole, r²SCAN+rVV10's values differed by a median 0.013 eV (1%). But three of those searches ended with another path or site, and had values up to fourfold, or 1.5 eV, apart. RPBE has no dispersion term, so can put a state that dispersion binds, as it does a large adsorbed molecule, far too high. The methods' agreement is therefore also counted without it. A value “on a cluster” is a hybrid's on the slab, corrected to the named method on a cluster that is cut from it, and so isn't independent of that hybrid's."], "members": [{"member": "Br", "r²SCAN+rVV10": 2.0, "CCSD(T) on a cluster": 1.87, "HSE06-D3(BJ)": 1.97, "rev-vdW-DF2": 1.83, "RPBE": 1.36, "ωB97M-V on a cluster": 1.95}, {"member": "Cl", "note": "Its own record lists a doubt.", "r²SCAN+rVV10": 1.9, "CCSD(T) on a cluster": 1.75, "HSE06-D3(BJ)": 1.82, "rev-vdW-DF2": 1.73, "RPBE": 1.34, "ωB97M-V on a cluster": 1.84}, {"member": "Me", "note": "Its own record lists a doubt.", "r²SCAN+rVV10": 1.54, "CCSD(T) on a cluster": 1.88, "HSE06-D3(BJ)": 1.78, "rev-vdW-DF2": 1.59, "RPBE": 1.9, "ωB97M-V on a cluster": 1.78}, {"member": "OMe", "r²SCAN+rVV10": 1.69, "CCSD(T) on a cluster": 1.5, "HSE06-D3(BJ)": 1.37, "rev-vdW-DF2": 1.46, "RPBE": 0.65, "ωB97M-V on a cluster": 1.55}], "agreement": {"margin": 0.03, "all methods but CCSD(T) on a cluster and RPBE and ωB97M-V on a cluster": {"on_each_member's_sign": {"agree": 4, "disagree": 0}, "on_each_pair's_order": {"agree": 5, "disagree": 1}}, "all methods": {"on_each_member's_sign": {"agree": 4, "disagree": 0}, "on_each_pair's_order": {"agree": 2, "disagree": 3, "too_close_to_tell": 1}}, "HSE06-D3(BJ) against r²SCAN+rVV10": {"on_each_member's_sign": {"agree": 4, "disagree": 0}, "on_each_pair's_order": {"agree": 5, "disagree": 1}, "mean_difference": -0.0475, "mean_absolute_difference_as_percent_of_the_mean_size": 9.4, "mean_absolute_difference_in_changes_between_members_as_percent_of_their_mean_size": 108.8}, "rev-vdW-DF2 against r²SCAN+rVV10": {"on_each_member's_sign": {"agree": 4, "disagree": 0}, "on_each_pair's_order": {"agree": 5, "disagree": 1}, "mean_difference": -0.13, "mean_absolute_difference_as_percent_of_the_mean_size": 8.7, "mean_absolute_difference_in_changes_between_members_as_percent_of_their_mean_size": 52.8}, "CCSD(T) on a cluster against r²SCAN+rVV10": {"on_each_member's_sign": {"agree": 4, "disagree": 0}, "on_each_pair's_order": {"agree": 3, "disagree": 2, "too_close_to_tell": 1}, "mean_difference": -0.0325, "mean_absolute_difference_as_percent_of_the_mean_size": 11.4, "mean_absolute_difference_in_changes_between_members_as_percent_of_their_mean_size": 101.3}, "RPBE against r²SCAN+rVV10": {"on_each_member's_sign": {"agree": 4, "disagree": 0}, "on_each_pair's_order": {"agree": 2, "disagree": 3, "too_close_to_tell": 1}, "mean_difference": -0.47, "mean_absolute_difference_as_percent_of_the_mean_size": 36.5, "mean_absolute_difference_in_changes_between_members_as_percent_of_their_mean_size": 269.2}, "ωB97M-V on a cluster against r²SCAN+rVV10": {"on_each_member's_sign": {"agree": 4, "disagree": 0}, "on_each_pair's_order": {"agree": 5, "disagree": 1}, "mean_difference": -0.0025, "mean_absolute_difference_as_percent_of_the_mean_size": 6.9, "mean_absolute_difference_in_changes_between_members_as_percent_of_their_mean_size": 72.3}}}, {"quantity": "the saddle's energy from the gas, in eV", "methods_and_checks": ["Plane-wave PAW DFT on slabs in VASP 6.6.1, with no zero-point terms. A learned potential proposed the structures, r²SCAN+rVV10 converged them, and any other method is a single point on those. This sort of step missed our check against measurements. Against 4 measured apparent activation energies, of silanes with silica's OH and of water with Al–CH₃, with zero-point terms added, r²SCAN+rVV10 was off by 0.27 eV on average (31% of their mean size), and too low in 2. On the same structures the error was 0.26 eV (30%) in HSE06-D3(BJ), 0.28 eV (33%) in rev-vdW-DF2, 0.48 eV (56%) in RPBE. Of 5 differences over 0.3 eV between those cases, r²SCAN+rVV10 had the right sign in 3, and was off by 0.45 eV (55%) on average. One reference was measured in supercritical CO₂, and one is our slope through two measured rates. No barrier of a metal precursor, or on a nitride, was checked. As a rough test of energies, one molecule's ligand exchanges in r²SCAN+rVV10 released this share of a whole cycle's measured heat, which includes the film's condensation: 72% for Al₂O₃. These checks, and any counts of repeated searches, are from calculations in our DFT code, another code. On our DFT code's structures for 81 cases, VASP's barriers and energies differed from that code's by a mean 0.016 eV in r²SCAN+rVV10 (1.4% of their mean size), by 0.009 eV or less in HSE06-D3(BJ) and RPBE (under 1%), and by 0.031 eV in rev-vdW-DF2 (3%). In the 38 quickest of 64 cases that were repeated whole, r²SCAN+rVV10's values differed by a median 0.013 eV (1%). But three of those searches ended with another path or site, and had values up to fourfold, or 1.5 eV, apart. RPBE has no dispersion term, so can put a state that dispersion binds, as it does a large adsorbed molecule, far too high. The methods' agreement is therefore also counted without it. A value “on a cluster” is a hybrid's on the slab, corrected to the named method on a cluster that is cut from it, and so isn't independent of that hybrid's."], "members": [{"member": "Br", "r²SCAN+rVV10": 0.23, "CCSD(T) on a cluster": 0.43, "HSE06-D3(BJ)": 0.29, "rev-vdW-DF2": 0.26, "RPBE": 0.74, "ωB97M-V on a cluster": 0.43}, {"member": "Cl", "note": "Its own record lists a doubt.", "r²SCAN+rVV10": 0.06, "CCSD(T) on a cluster": 0.18, "HSE06-D3(BJ)": 0.04, "rev-vdW-DF2": 0.03, "RPBE": 0.37, "ωB97M-V on a cluster": 0.22}, {"member": "Me", "note": "Its own record lists a doubt.", "r²SCAN+rVV10": 0.85, "CCSD(T) on a cluster": 1.28, "HSE06-D3(BJ)": 1.11, "rev-vdW-DF2": 0.94, "RPBE": 1.59, "ωB97M-V on a cluster": 1.18}, {"member": "OMe", "r²SCAN+rVV10": -0.48, "CCSD(T) on a cluster": -0.32, "HSE06-D3(BJ)": -0.48, "rev-vdW-DF2": -0.48, "RPBE": -0.08, "ωB97M-V on a cluster": -0.33}], "agreement": {"margin": 0.03, "all methods but CCSD(T) on a cluster and RPBE and ωB97M-V on a cluster": {"on_each_member's_sign": {"agree": 3, "disagree": 0, "too_close_to_tell": 1}, "on_each_pair's_order": {"agree": 6, "disagree": 0}}, "all methods": {"on_each_member's_sign": {"agree": 3, "disagree": 0, "too_close_to_tell": 1}, "on_each_pair's_order": {"agree": 6, "disagree": 0}}, "HSE06-D3(BJ) against r²SCAN+rVV10": {"on_each_member's_sign": {"agree": 4, "disagree": 0}, "on_each_pair's_order": {"agree": 6, "disagree": 0}, "mean_difference": 0.075, "mean_absolute_difference_as_percent_of_the_mean_size": 21.0, "mean_absolute_difference_in_changes_between_members_as_percent_of_their_mean_size": 21.6}, "rev-vdW-DF2 against r²SCAN+rVV10": {"on_each_member's_sign": {"agree": 3, "disagree": 0, "too_close_to_tell": 1}, "on_each_pair's_order": {"agree": 6, "disagree": 0}, "mean_difference": 0.0225, "mean_absolute_difference_as_percent_of_the_mean_size": 9.3, "mean_absolute_difference_in_changes_between_members_as_percent_of_their_mean_size": 9.4}, "CCSD(T) on a cluster against r²SCAN+rVV10": {"on_each_member's_sign": {"agree": 4, "disagree": 0}, "on_each_pair's_order": {"agree": 6, "disagree": 0}, "mean_difference": 0.228, "mean_absolute_difference_as_percent_of_the_mean_size": 56.2, "mean_absolute_difference_in_changes_between_members_as_percent_of_their_mean_size": 23.3}, "RPBE against r²SCAN+rVV10": {"on_each_member's_sign": {"agree": 4, "disagree": 0}, "on_each_pair's_order": {"agree": 6, "disagree": 0}, "mean_difference": 0.49, "mean_absolute_difference_as_percent_of_the_mean_size": 121.0, "mean_absolute_difference_in_changes_between_members_as_percent_of_their_mean_size": 33.7}, "ωB97M-V on a cluster against r²SCAN+rVV10": {"on_each_member's_sign": {"agree": 4, "disagree": 0}, "on_each_pair's_order": {"agree": 6, "disagree": 0}, "mean_difference": 0.21, "mean_absolute_difference_as_percent_of_the_mean_size": 51.9, "mean_absolute_difference_in_changes_between_members_as_percent_of_their_mean_size": 13.9}}}, {"quantity": "the adsorption energy, in eV", "methods_and_checks": ["Plane-wave PAW DFT on slabs in VASP 6.6.1, with no zero-point terms. A learned potential proposed the structures, r²SCAN+rVV10 converged them, and any other method is a single point on those. This sort of step missed our check against measurements. Against 4 measured apparent activation energies, of silanes with silica's OH and of water with Al–CH₃, with zero-point terms added, r²SCAN+rVV10 was off by 0.27 eV on average (31% of their mean size), and too low in 2. On the same structures the error was 0.26 eV (30%) in HSE06-D3(BJ), 0.28 eV (33%) in rev-vdW-DF2, 0.48 eV (56%) in RPBE. Of 5 differences over 0.3 eV between those cases, r²SCAN+rVV10 had the right sign in 3, and was off by 0.45 eV (55%) on average. One reference was measured in supercritical CO₂, and one is our slope through two measured rates. No barrier of a metal precursor, or on a nitride, was checked. As a rough test of energies, one molecule's ligand exchanges in r²SCAN+rVV10 released this share of a whole cycle's measured heat, which includes the film's condensation: 72% for Al₂O₃. These checks, and any counts of repeated searches, are from calculations in our DFT code, another code. On our DFT code's structures for 81 cases, VASP's barriers and energies differed from that code's by a mean 0.016 eV in r²SCAN+rVV10 (1.4% of their mean size), by 0.009 eV or less in HSE06-D3(BJ) and RPBE (under 1%), and by 0.031 eV in rev-vdW-DF2 (3%). In the 38 quickest of 64 cases that were repeated whole, r²SCAN+rVV10's values differed by a median 0.013 eV (1%). But three of those searches ended with another path or site, and had values up to fourfold, or 1.5 eV, apart. RPBE has no dispersion term, so can put a state that dispersion binds, as it does a large adsorbed molecule, far too high. The methods' agreement is therefore also counted without it. A value “on a cluster” is a hybrid's on the slab, corrected to the named method on a cluster that is cut from it, and so isn't independent of that hybrid's."], "members": [{"member": "Br", "r²SCAN+rVV10": -1.29, "CCSD(T) on a cluster": -1.16, "HSE06-D3(BJ)": -1.21, "rev-vdW-DF2": -1.14, "RPBE": -0.62, "ωB97M-V on a cluster": -1.21}, {"member": "Cl", "note": "Its own record lists a doubt.", "r²SCAN+rVV10": -1.34, "CCSD(T) on a cluster": -1.3, "HSE06-D3(BJ)": -1.36, "rev-vdW-DF2": -1.27, "RPBE": -0.97, "ωB97M-V on a cluster": -1.29}, {"member": "Me", "note": "Its own record lists a doubt.", "r²SCAN+rVV10": -0.69, "CCSD(T) on a cluster": -0.6, "HSE06-D3(BJ)": -0.67, "rev-vdW-DF2": -0.65, "RPBE": -0.31, "ωB97M-V on a cluster": -0.6}, {"member": "OMe", "r²SCAN+rVV10": -1.18, "CCSD(T) on a cluster": -1.08, "HSE06-D3(BJ)": -1.08, "rev-vdW-DF2": -1.07, "RPBE": -0.55, "ωB97M-V on a cluster": -1.11}], "agreement": {"margin": 0.03, "all methods but CCSD(T) on a cluster and RPBE and ωB97M-V on a cluster": {"on_each_member's_sign": {"agree": 4, "disagree": 0}, "on_each_pair's_order": {"agree": 6, "disagree": 0}}, "all methods": {"on_each_member's_sign": {"agree": 4, "disagree": 0}, "on_each_pair's_order": {"agree": 6, "disagree": 0}}, "HSE06-D3(BJ) against r²SCAN+rVV10": {"on_each_member's_sign": {"agree": 4, "disagree": 0}, "on_each_pair's_order": {"agree": 6, "disagree": 0}, "mean_difference": 0.045, "mean_absolute_difference_as_percent_of_the_mean_size": 4.9, "mean_absolute_difference_in_changes_between_members_as_percent_of_their_mean_size": 20.4}, "rev-vdW-DF2 against r²SCAN+rVV10": {"on_each_member's_sign": {"agree": 4, "disagree": 0}, "on_each_pair's_order": {"agree": 6, "disagree": 0}, "mean_difference": 0.0925, "mean_absolute_difference_as_percent_of_the_mean_size": 8.2, "mean_absolute_difference_in_changes_between_members_as_percent_of_their_mean_size": 18.0}, "CCSD(T) on a cluster against r²SCAN+rVV10": {"on_each_member's_sign": {"agree": 4, "disagree": 0}, "on_each_pair's_order": {"agree": 6, "disagree": 0}, "mean_difference": 0.09, "mean_absolute_difference_as_percent_of_the_mean_size": 8.0, "mean_absolute_difference_in_changes_between_members_as_percent_of_their_mean_size": 13.6}, "RPBE against r²SCAN+rVV10": {"on_each_member's_sign": {"agree": 4, "disagree": 0}, "on_each_pair's_order": {"agree": 6, "disagree": 0}, "mean_difference": 0.512, "mean_absolute_difference_as_percent_of_the_mean_size": 45.6, "mean_absolute_difference_in_changes_between_members_as_percent_of_their_mean_size": 55.8}, "ωB97M-V on a cluster against r²SCAN+rVV10": {"on_each_member's_sign": {"agree": 4, "disagree": 0}, "on_each_pair's_order": {"agree": 6, "disagree": 0}, "mean_difference": 0.0725, "mean_absolute_difference_as_percent_of_the_mean_size": 6.4, "mean_absolute_difference_in_changes_between_members_as_percent_of_their_mean_size": 6.3}}}, {"quantity": "the reaction energy, in eV", "methods_and_checks": ["Plane-wave PAW DFT on slabs in VASP 6.6.1, with no zero-point terms. A learned potential proposed the structures, r²SCAN+rVV10 converged them, and any other method is a single point on those. This sort of step missed our check against measurements. Against 4 measured apparent activation energies, of silanes with silica's OH and of water with Al–CH₃, with zero-point terms added, r²SCAN+rVV10 was off by 0.27 eV on average (31% of their mean size), and too low in 2. On the same structures the error was 0.26 eV (30%) in HSE06-D3(BJ), 0.28 eV (33%) in rev-vdW-DF2, 0.48 eV (56%) in RPBE. Of 5 differences over 0.3 eV between those cases, r²SCAN+rVV10 had the right sign in 3, and was off by 0.45 eV (55%) on average. One reference was measured in supercritical CO₂, and one is our slope through two measured rates. No barrier of a metal precursor, or on a nitride, was checked. As a rough test of energies, one molecule's ligand exchanges in r²SCAN+rVV10 released this share of a whole cycle's measured heat, which includes the film's condensation: 72% for Al₂O₃. These checks, and any counts of repeated searches, are from calculations in our DFT code, another code. On our DFT code's structures for 81 cases, VASP's barriers and energies differed from that code's by a mean 0.016 eV in r²SCAN+rVV10 (1.4% of their mean size), by 0.009 eV or less in HSE06-D3(BJ) and RPBE (under 1%), and by 0.031 eV in rev-vdW-DF2 (3%). In the 38 quickest of 64 cases that were repeated whole, r²SCAN+rVV10's values differed by a median 0.013 eV (1%). But three of those searches ended with another path or site, and had values up to fourfold, or 1.5 eV, apart. RPBE has no dispersion term, so can put a state that dispersion binds, as it does a large adsorbed molecule, far too high. The methods' agreement is therefore also counted without it. A value “on a cluster” is a hybrid's on the slab, corrected to the named method on a cluster that is cut from it, and so isn't independent of that hybrid's."], "members": [{"member": "Br", "r²SCAN+rVV10": 0.63, "HSE06-D3(BJ)": 0.72, "rev-vdW-DF2": 0.64, "RPBE": 0.69}, {"member": "Cl", "note": "Its own record lists a doubt.", "r²SCAN+rVV10": 0.45, "HSE06-D3(BJ)": 0.42, "rev-vdW-DF2": 0.4, "RPBE": 0.32}, {"member": "Me", "note": "Its own record lists a doubt.", "r²SCAN+rVV10": -0.61, "CCSD(T) on a cluster": -0.51, "HSE06-D3(BJ)": -0.53, "rev-vdW-DF2": -0.57, "RPBE": -0.56, "ωB97M-V on a cluster": -0.51}, {"member": "OMe", "r²SCAN+rVV10": 0.15, "HSE06-D3(BJ)": 0.03, "rev-vdW-DF2": 0.1, "RPBE": -0.12}], "agreement": {"margin": 0.03, "all methods but RPBE and CCSD(T) on a cluster and ωB97M-V on a cluster": {"on_each_member's_sign": {"agree": 3, "disagree": 0, "too_close_to_tell": 1}, "on_each_pair's_order": {"agree": 6, "disagree": 0}}, "all methods": {"on_each_member's_sign": {"agree": 3, "disagree": 1}, "on_each_pair's_order": {"agree": 6, "disagree": 0}}, "HSE06-D3(BJ) against r²SCAN+rVV10": {"on_each_member's_sign": {"agree": 3, "disagree": 0, "too_close_to_tell": 1}, "on_each_pair's_order": {"agree": 6, "disagree": 0}, "mean_difference": 0.005, "mean_absolute_difference_as_percent_of_the_mean_size": 17.4, "mean_absolute_difference_in_changes_between_members_as_percent_of_their_mean_size": 18.4}, "rev-vdW-DF2 against r²SCAN+rVV10": {"on_each_member's_sign": {"agree": 4, "disagree": 0}, "on_each_pair's_order": {"agree": 6, "disagree": 0}, "mean_difference": -0.0125, "mean_absolute_difference_as_percent_of_the_mean_size": 8.2, "mean_absolute_difference_in_changes_between_members_as_percent_of_their_mean_size": 8.2}, "RPBE against r²SCAN+rVV10": {"on_each_member's_sign": {"agree": 3, "disagree": 1}, "on_each_pair's_order": {"agree": 6, "disagree": 0}, "mean_difference": -0.0725, "mean_absolute_difference_as_percent_of_the_mean_size": 27.7, "mean_absolute_difference_in_changes_between_members_as_percent_of_their_mean_size": 29.1}}}]}